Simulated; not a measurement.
{"formula": "Rb4NaCe3Se8", "space_group": "R-3m", "property": "magnetic ground state among collinear orders", "method": {"name": "r²SCAN+rVV10", "program": "dft", "known_error": "On compounds of Ce, Yb and the actinides in our tests, it told rightly whether a magnet has a net moment or is an antiferromagnet in 29 of 41, and gave moments to 30 of 43 that have no magnetic order. Its competing phases and elements may have used any of our builds. Put on one zero, their energies agreed within 0.13 meV per atom in nine of ten, but about one magnetic run in fifty ended in another state."}, "notes": ["The moments are spins alone, and a site's is that within a sphere whose radius is about 0.4 of its atom's shortest bond.", "A label such as Se2 counts that element's sites, in the structure's order.", "The polarisation is averaged over about 0.1 eV.", "r²SCAN leaves the 4f electron of trivalent Ce at the Fermi level, which can make an insulator a metal. A partly filled 4f shell has several states in r²SCAN, and a calculation can end in one that is up to 0.1 eV per atom above the lowest.", "r²SCAN+rVV10 can give a metal moments that are too large, or that the real one lacks, and can choose the wrong order.", "The moment on Ce is the spin alone, without the orbital moment, which opposes the spin and is usually larger."], "caution": "Some of these results are doubtful; see the notes after them.", "structure": {"cell": {"a": 8.646, "c": 23.474}, "sites": [["Rb", "3a", 0, 0, 0], ["Rb", "9e", 0.5, 0, 0], ["Na", "3b", 0, 0, 0.5], ["Ce", "9d", 0.5, 0, 0.5], ["Se", "6c", 0, 0, 0.2338], ["Se", "18h", 0.159, 0.841, 0.1011]], "relaxed_in": "r²SCAN+rVV10", "starting_structure": "a calculated one from the Alexandria database"}, "values": {"magnetic_order": "ferromagnetic", "kind_of_order_is_decided_in_this_method": false, "net_moment_μB_per_formula_unit": 1.0, "magnetisation_T": 0.023, "site_moments_μB": {"Ce": 0.42, "Se2": -0.03}, "spin_polarisation_at_fermi_level_percent": 100, "whole_band_gap_of_the_insulating_spin_eV": 1.5, "list_of_orders": [{"order": "spins opposed in none of the Ce–Ce pairs at 4.32 Å and all at 8.21 Å", "energy_meV_per_magnetic_atom": -0.2}, {"order": "parallel spins", "energy_meV_per_magnetic_atom": 0}, {"order": "spins opposed in 2/3 of the Ce–Ce pairs at 4.32 Å and 1/3 at 8.21 Å", "energy_meV_per_magnetic_atom": 0.7}, {"order": "spins opposed in 2/3 of the Ce–Ce pairs at 4.32 Å and 2/3 at 8.21 Å", "energy_meV_per_magnetic_atom": 0.8}]}, "ground_state": {"method": "r²SCAN+rVV10", "program": "dft", "energy_above_hull_meV_per_atom": 16}, "notes_on_the_results": {"notes": ["By their coarse meshes of k-points, the list's energies can be several meV off.", "The magnetic order is undecided, since the lowest states are too close to rank with confidence. One of them has opposed spins and no net moment, and the values are for another.", "This is the lowest state found from five collinear starts. The list's distances and energies, per Ce, are from rougher runs with fewer k-points, on the structure relaxed from parallel spins. With the full k-points, and relaxed only where that promised a gain, the best other state lies 0.1 meV per Ce higher. The list leaves out the state without moments, which lies at +92.", "The ground state's Fermi level lies less than 0.1 eV above a gap of about 0.7 eV, with 1 electron between them for every 16 atoms, and less than 0.1 eV below a gap of about 0.4 eV, with 2 holes between them for every 16 atoms. It is a half-metal, with its gap in the minority spin."]}}